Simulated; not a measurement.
{"formula": "LiBaAs", "space_group": "P-6m2", "property": "point defect", "of": {"defect": "As vacancy"}, "method": {"name": "DD-RSH-CAM supercell at one k-point, with the atoms held where r²SCAN+rVV10 left them after a search in PBEsol, and corrected for its size", "program": "VASP 6.6.1, with our DFT code for the band gap and the permittivities, our DFT code for the step to the valence-band top, and pydefect 0.10.1 for the correction", "known_error": "Seven anion vacancies' levels were 0.2 eV from measured ones on average. Any check of this hybrid's levels against measurement, here or in the notes, used r²SCAN's step from the supercell's highest filled level to the valence-band top. None was repeated with the hybrid's own step, which is used here. That step is calculated in our DFT code, and is taken to be the same in VASP."}, "notes": ["Charges from +3 to +1 were calculated, in a supercell of 48 atoms whose images lie 11.9 Å apart. There, at one mean-value k-point, away from Γ, VASP relaxed seven defect structures with PBEsol, and then, with r²SCAN+rVV10, the best at each charge that the defect held. A relaxation stops, often at its first step in the second functional, once it is predicted to gain under 4 meV more in the first or 8 meV in the second, and that gain is counted. One that runs out of steps may have up to 50 meV left. The size correction (after Kumagai and Oba) uses a static permittivity of 14 to 31 by axis.", "A shallow level's depth isn't the hybrid's own, since the model takes its mass and permittivity from the study in r²SCAN.", "The remaining notes are on the crystal's structure and ground state.", "A real form can lie above another if it is made at high pressure or temperature. DFT can also misrank two forms, as r²SCAN puts rutile above anatase, and hcp Co above bcc."], "caution": "Some of these results are doubtful; see the notes after them.", "structure": {"cell": {"a": 4.506, "c": 4.571}, "sites": [["Li", "1a", 0, 0, 0], ["Ba", "1d", "1/3", "2/3", 0.5], ["As", "1e", "2/3", "1/3", 0]], "relaxed_in": "r²SCAN+rVV10", "starting_structure": "a calculated one from the Materials Project"}, "values": {"host_band_gap_eV": 1.34, "stable_charges": [3, 2, 1, 0], "further_charges_may_be_stable": true, "transition_levels": [{"charges": "+3/+2", "above_valence_band_eV": 0.1, "below_conduction_band_eV": 1.24}, {"charges": "+2/+1", "above_valence_band_eV": 0.76, "below_conduction_band_eV": 0.58}, {"charges": "+1/0", "above_valence_band_eV": 1.34, "below_conduction_band_eV": 0.0, "kind": "shallow donor"}]}, "ground_state": {"method": "r²SCAN+rVV10", "program": "our DFT code", "energy_above_hull_meV_per_atom": 44, "magnetic_order": "none"}, "notes_on_the_results": {"notes": ["VASP then ran DD-RSH-CAM on three of the defect's structures and on the perfect cell, with the atoms held. Those are the states that were stable in r²SCAN or might become so, and the hybrid hasn't tested any other charge. The valence-band top is the perfect cell's highest level, moved by DD-RSH-CAM's own step from its k-point to the true top, and the gap of 1.3 eV is DD-RSH-CAM's by our DFT code. The step from the perfect cell's highest filled level to the valence-band top is 0.41 eV, by two DD-RSH-CAM runs in our DFT code on r²SCAN+rVV10's structures: the perfect supercell at its one k-point, and the crystal's own cell on a k-mesh. Having only one k-point shifts that level, usually downwards through the exact exchange, and counting the step from it cancels that error. DD-RSH-CAM's share of exact exchange falls from 100% at short range to 12% at long range, which is the inverse of the crystal's electronic permittivity, and is half way between at 0.4 Å.", "As the Fermi level rises through the gap, the defect's charge goes from +3 to +2, then +1, then 0. (+3/+2) lies 0.10 eV above the valence-band top and 1.24 eV below the conduction-band bottom. (+2/+1) lies 0.76 eV above the valence-band top and 0.58 eV below the conduction-band bottom. (+1/0) is shallow: no supercell had that charge, and a hydrogen-like model with a calculated band mass of 0.21 free-electron masses binds it by under 0.01 eV. No negative state was found to be stable in the gap.", "Counting from the valence-band top, the study from r²SCAN+rVV10's energies, in HSE06's gap of 1.2 eV, has (+2/+1) at 0.70 eV; (+1/0) shallow, under 0.01 eV from the conduction-band bottom by a hydrogen-like model. That puts (+2/+1) 0.52 eV below HSE06's conduction-band bottom.", "At a charge of +3, its 3 nearest Li (at first 2.60 Å away) move about 0.4 Å outwards. At a charge of +2, with one unpaired electron, its 3 nearest Li (at first 2.60 Å away) move about 0.15 Å outwards. At a charge of +1, its 3 nearest Li (at first 2.60 Å away) move by under 0.05 Å on average.", "No run was made at a charge of 0, so a deeper state there isn't ruled out. No run was made at a negative charge, since the search stops where PBEsol shows no level of the defect's own for more electrons, so such a state isn't ruled out. That near the valence-band top, and at so high a charge, (+3/+2) may not lie in the gap at all, given the error of the correction for the cell's size. No search was made for a distortion that traps its electron on the host's atoms, and one so light is taken to stay free.", "The remaining notes are on the crystal's structure and ground state.", "The crystal lies 44 meV per atom above another structure of this formula, one built by analogy with a form of LiBaP, in space group P6_3/mmc.", "At its size, the gap in r²SCAN+rVV10 is typically 20 to 40% too narrow, by our tests, and can be under half the real one."]}, "run_times": {"this_property": ["Our DFT code, r²SCAN DFPT permittivity and Born charges with their ground state (3 atoms, 7×7×7 k-mesh, further k-points of its own for the field's response): 51 s on 4 vCPUs (AMD EPYC).", "Our DFT code, RPA@r²SCAN dielectric matrix at one q-point with its ground state (3 atoms, 2×2×2 k-mesh, 722 empty bands, 150 eV screening cutoff): 10 s on 4 vCPUs (Intel Xeon).", "Our DFT code, DD-RSH-CAM single point (3 atoms, 6×6×6 k-mesh): 25 s on 16 vCPUs (Intel Xeon).", "Our DFT code, DD-RSH-CAM's screened stand-in single point with band energies (3 atoms, 6×6×6 k-mesh, bands at 1 k-point): 12 s on 16 vCPUs (AMD EPYC).", "Our DFT code, r²SCAN single point, 2 runs (3 atoms): 7 s (5×5×5 k-mesh) and 7 s (8×8×8 k-mesh) on 4 vCPUs (AMD EPYC).", "Our DFT code, r²SCAN single point with band energies, 2 runs (3 atoms, 7×7×7 k-mesh): 7 s (bands at 3 k-points) and 11 s (bands at 133 k-points) on 4 vCPUs (AMD EPYC).", "Our DFT code, HSE06 single point with band energies (3 atoms, 6×6×6 k-mesh, bands at 1 k-point): 21 s on 16 vCPUs (AMD EPYC).", "Our DFT code, r²SCAN single point with band energies (3 atoms, 7×7×7 k-mesh, bands at 4 k-points): 8 s on 4 vCPUs (Intel Xeon).", "Our DFT code, r²SCAN DFPT Γ-point phonons, permittivity and Born charges with their ground state (3 atoms, 7×7×7 k-mesh, further k-points of its own for the field's response): 59 s on 4 vCPUs (Intel Xeon).", "pydefect, finite-size charge corrections, 13 runs: 2 s each on 4 vCPUs (AMD EPYC), summing to 26 s.", "Our DFT code, DD-RSH-CAM single point of the perfect supercell for the step to the valence-band top (48 atoms, 1 k-point): 9 s on 16 vCPUs (Intel Xeon).", "Our DFT code, DD-RSH-CAM single point with band edges for the step to the valence-band top (3 atoms, 294 k-points): 5 s on 16 vCPUs (Intel Xeon).", "Its runs, timed or not, include those on the perfect crystal, and the semilocal search for the defect's structures."]}}